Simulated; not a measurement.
{"material": "amorphous Nd₂Ti₂O₇ on monolayer WSe₂", "family": "amorphous insulators on monolayer channels", "design": {"channel": "WSe2", "host": "Ti", "guest": "Nd", "share": 0.5, "nitrogen": 0}, "what": "one periodic stack of amorphous Nd₂Ti₂O₇ and monolayer WSe₂, with two interfaces", "formula": "Nd22Ti22W12H8O81Se24", "method": "A stack is periodic, with one perfect trigonal prismatic sheet of 12 formula units between the two faces of a film of the insulator. The film was melted and quenched alone by the learned potential PET-MAD, with every mass set to 25 u, and four hydrogens on each face, which extra anions balance (two H₂O in an oxide). Restraints kept it within 21 Å, the anions apart, and each hydrogen on an anion near its face. That potential, with D3's dispersion, laid the sheet on the film and set the stack's height. Then r²SCAN+rVV10 relaxed its atoms for up to about eight steps at Γ, and r²SCAN at one other k-point lined up the sheet and the film's middle by the potentials at their atoms. The insulator's edges are medians over 6 cells of the glass alone, which PET-MAD quenched and r²SCAN relaxed. They are from PBE0 with 1/ε∞ of exact exchange, in one snapshot of PET-MAD's zero-point and 300 K vibrations. The sheet is cut from the 2H crystal, as r²SCAN+rVV10 relaxes that. Its edges are the free sheet's in HSE06, each moved as spin–orbit coupling moves r²SCAN's. The code is our DFT code, but for the crystal, the spin–orbit shifts and the glass's ε∞, which are VASP's.", "check_against_measurements": {"summary": "This method failed its check, against 20 barriers for holes by photoemission on MoS₂ and WS₂ of one or more layers. A change of insulator was 1.31 eV off (root mean square), where 0.5 was allowed and predicting no change gives 1.28. The values were 1.0 eV off, and the worst, one each of TiO₂ and ZnO, 2.5 eV. Three changes of channel on silica were 0.95 eV off, against 0.57. Six conduction edges by internal photoemission were from 0.4 eV too low to 1.4 eV too high. These figures are from before hydrogen was tethered to the anions in the melt. The channel's gap, which the barrier for electrons subtracts, is unchecked, as are the density, the permittivity and the bonds.", "properties": {}}, "known_limit": "Where our DFT code holds a lanthanide's 4f shell in the core, it uses pslibrary's PAW files with an added f projector. That projector was set by agreement with VASP, so a repeat in VASP isn't wholly independent.", "caveats": ["The barriers rest on the dipoles of the film's faces, which the potential and the assumed amount of hydrogen set, and the standard errors leave that out. The potential feels no long-range field, and nothing keeps a film unpolarised. So a stack's barriers are for the film's middle, between faces whose own can differ by 2 eV. An insulator that is grown on a sheet may meet it quite differently, and its screening of the sheet's gap isn't included.", "A stack has a gap if r²SCAN gives it over 0.3 eV at its one k-point. The others are averaged in, and the mean is unsound if they are the majority.", "The learned potential treated Nd as La. DFT has Nd with its 4f shell in the core, so the edges leave out any 4f levels.", "By our own rule, a cell is partly crystallised if its cations' strongest Bragg peak is over half a perfect crystal's. Glassy ones have 0.15 to 0.4 of it, and some lie between.", "The hybrid's gaps of these glasses can miss those of real films by about 2 eV either way. Silica's is 9.9 eV against a measured 8.9 (Afanas'ev and Stesmans, 2000).", "The quick quench leaves defects in some films, such as molecules of water, or silicon with under four anions."], "this_stack": {"electron_barrier_ev": 1.967, "hole_barrier_ev": 1.471, "r2scan_gap_at_one_k_point_ev": 2.145}, "mean_of_all_stacks": {"electron_barrier_ev": 1.732, "hole_barrier_ev": 1.704, "percent_with_a_gap": 100.0}, "partly_crystallised": false, "strongest_bragg_peak_of_the_cations": 0.263, "closest_pair_across_without_hydrogen": {"atoms": "Se–O", "angstrom": 2.99}, "hydrogens_on_no_anion": 0, "oxygens_with_two_or_more_hydrogens": 0, "quench_ps": 14.4, "structure_from_learned_potential": {"lattice_angstrom": [[11.424, 0.0, 0.0], [-5.712, 9.894, 0.0], [0.0, 0.0, 24.572]], "sites_fractional": [["W", 0.181, 0.6753, 0.0677], ["Se", 0.8471, 0.3409, 0.0002], ["Se", 0.8449, 0.3409, 0.1339], ["W", 0.3464, 0.0066, 0.0671], ["Se", 0.0145, 0.6759, 0.9998], ["Se", 0.0136, 0.6759, 0.1343], ["W", 0.1797, 0.1727, 0.0685], ["Se", 0.8472, 0.8424, 0.9995], ["Se", 0.8481, 0.8426, 0.1354], ["W", 0.3486, 0.5091, 0.0691], ["Se", 0.0153, 0.1752, 0.0002], ["Se", 0.0138, 0.1746, 0.1356], ["W", 0.5149, 0.842, 0.0678], ["Se", 0.1828, 0.5079, 0.001], ["Se", 0.1805, 0.5091, 0.1355], ["W", 0.5159, 0.3409, 0.0682], ["Se", 0.1805, 0.0087, 0.9994], ["Se", 0.1808, 0.0064, 0.1353], ["W", 0.6819, 0.6763, 0.068], ["Se", 0.3475, 0.3403, 0.0029], ["Se", 0.3485, 0.3404, 0.1359], ["W", 0.8473, 0.0086, 0.0675], ["Se", 0.5143, 0.6737, 0.0007], ["Se", 0.5155, 0.6761, 0.1362], ["W", 0.6792, 0.1723, 0.0668], ["Se", 0.3476, 0.8398, 0.0001], ["Se", 0.347, 0.8413, 0.1359], ["W", 0.8474, 0.5095, 0.0673], ["Se", 0.5134, 0.1741, 0.9997], ["Se", 0.5132, 0.1719, 0.1346], ["W", 0.014, 0.8428, 0.0671], ["Se", 0.6807, 0.5093, 0.0007], ["Se", 0.6819, 0.5091, 0.1355], ["W", 0.0145, 0.3411, 0.0678], ["Se", 0.681, 0.0071, 0.999], ["Se", 0.681, 0.0089, 0.1354], ["Nd", 0.7621, 0.3025, 0.2789], ["O", 0.0698, 0.7263, 0.8309], ["Ti", 0.2706, 0.4276, 0.6016], ["Nd", 0.1408, 0.1936, 0.8383], ["Nd", 0.7282, 0.3164, 0.7279], ["O", 0.9995, 0.063, 0.7586], ["O", 0.8543, 0.518, 0.7728], ["O", 0.5161, 0.1841, 0.4495], ["O", 0.11, 0.7909, 0.3439], ["O", 0.6727, 0.1935, 0.6419], ["O", 0.6474, 0.3333, 0.359], ["O", 0.2398, 0.3852, 0.7701], ["Ti", 0.7542, 0.7756, 0.6968], ["O", 0.5284, 0.1121, 0.2991], ["O", 0.0358, 0.1445, 0.4613], ["O", 0.0334, 0.0548, 0.5568], ["O", 0.9147, 0.0921, 0.8659], ["Ti", 0.4561, 0.2271, 0.3099], ["Ti", 0.0232, 0.7951, 0.5957], ["O", 0.2798, 0.5424, 0.6545], ["O", 0.7863, 0.5492, 0.2905], ["Nd", 0.3502, 0.875, 0.3231], ["O", 0.3374, 0.4145, 0.8804], ["O", 0.5605, 0.5223, 0.7944], ["O", 0.0169, 0.3183, 0.8163], ["O", 0.8707, 0.9092, 0.3689], ["Ti", 0.4954, 0.8743, 0.4379], ["O", 0.1318, 0.5735, 0.4222], ["O", 0.3225, 0.0778, 0.3527], ["Ti", 0.3372, 0.0819, 0.4314], ["Nd", 0.9796, 0.4583, 0.5921], ["Nd", 0.4967, 0.8646, 0.7712], ["Nd", 0.6356, 0.5105, 0.5852], ["O", 0.375, 0.0598, 0.6656], ["O", 0.5677, 0.3121, 0.243], ["Ti", 0.5505, 0.5309, 0.8625], ["O", 0.0713, 0.3858, 0.502], ["O", 0.3218, 0.5581, 0.5496], ["O", 0.4941, 0.4117, 0.3242], ["O", 0.4018, 0.7585, 0.4953], ["O", 0.3437, 0.2619, 0.4231], ["O", 0.3193, 0.1311, 0.8138], ["O", 0.224, 0.1537, 0.7034], ["O", 0.3898, 0.3825, 0.6293], ["Nd", 0.435, 0.4824, 0.7182], ["O", 0.2688, 0.097, 0.5005], ["Ti", 0.7729, 0.776, 0.4123], ["O", 0.5784, 0.6983, 0.565], ["O", 0.0853, 0.3012, 0.6098], ["Ti", 0.6753, 0.2103, 0.4067], ["O", 0.4801, 0.6836, 0.8538], ["Ti", 0.3892, 0.3122, 0.4927], ["O", 0.5065, 0.0887, 0.7619], ["O", 0.6567, 0.7935, 0.7516], ["O", 0.7258, 0.6677, 0.8777], ["Nd", 0.8091, 0.8772, 0.8304], ["O", 0.4856, 0.2772, 0.5501], ["O", 0.7973, 0.9109, 0.6509], ["O", 0.9721, 0.8205, 0.2674], ["O", 0.0298, 0.5071, 0.8946], ["O", 0.8887, 0.8528, 0.4775], ["Nd", 0.051, 0.7211, 0.446], ["Nd", 0.6476, 0.2006, 0.535], ["O", 0.0797, 0.9366, 0.6437], ["O", 0.8554, 0.1526, 0.5457], ["O", 0.1383, 0.6405, 0.5282], ["O", 0.7815, 0.4247, 0.5671], ["Nd", 0.7813, 0.9022, 0.5597], ["Nd", 0.3353, 0.7473, 0.596], ["O", 0.9598, 0.4301, 0.6879], ["Ti", 0.9846, 0.6629, 0.2969], ["O", 0.6333, 0.0445, 0.4476], ["Ti", 0.0319, 0.2156, 0.5347], ["O", 0.8471, 0.7238, 0.5866], ["Ti", 0.0637, 0.0038, 0.4854], ["O", 0.6307, 0.6488, 0.365], ["O", 0.2894, 0.1688, 0.2677], ["O", 0.125, 0.9557, 0.4224], ["O", 0.0965, 0.8575, 0.53], ["O", 0.1792, 0.9206, 0.752], ["O", 0.2626, 0.6822, 0.7694], ["O", 0.4808, 0.8721, 0.6746], ["O", 0.1492, 0.389, 0.335], ["O", 0.2528, 0.3037, 0.5358], ["O", 0.2895, 0.6374, 0.2954], ["Nd", 0.0868, 0.9986, 0.3341], ["Ti", 0.5169, 0.036, 0.6485], ["Nd", 0.2722, 0.1372, 0.602], ["O", 0.8005, 0.3169, 0.4519], ["Ti", 0.6804, 0.5172, 0.3499], ["Nd", 0.8441, 0.5323, 0.8623], ["Ti", 0.3745, 0.1376, 0.7377], ["O", 0.8148, 0.1745, 0.7505], ["O", 0.7509, 0.2797, 0.8436], ["O", 0.8271, 0.638, 0.4022], ["Nd", 0.2153, 0.5341, 0.8365], ["O", 0.3308, 0.9304, 0.8712], ["Ti", 0.0699, 0.979, 0.7174], ["O", 0.4757, 0.8053, 0.3706], ["Nd", 0.5203, 0.1705, 0.8594], ["Nd", 0.0558, 0.6596, 0.7318], ["O", 0.973, 0.4931, 0.3298], ["Ti", 0.1705, 0.9048, 0.8299], ["Nd", 0.0377, 0.2811, 0.7159], ["O", 0.084, 0.6439, 0.2486], ["O", 0.48, 0.9876, 0.5777], ["O", 0.3449, 0.5328, 0.4459], ["O", 0.085, 0.6905, 0.63], ["Ti", 0.2118, 0.5627, 0.4836], ["O", 0.584, 0.3905, 0.8813], ["Ti", 0.8282, 0.1736, 0.825], ["O", 0.3537, 0.917, 0.4222], ["O", 0.9112, 0.801, 0.7313], ["O", 0.7922, 0.2026, 0.3556], ["O", 0.6696, 0.9967, 0.8328], ["Nd", 0.3914, 0.5467, 0.3547], ["O", 0.6507, 0.603, 0.6727], ["O", 0.9936, 0.3551, 0.2422], ["O", 0.5018, 0.3063, 0.7253], ["Ti", 0.1146, 0.5003, 0.2901], ["O", 0.5313, 0.4979, 0.4955], ["O", 0.0584, 0.954, 0.8561], ["O", 0.6272, 0.7839, 0.4571], ["Nd", 0.9944, 0.317, 0.4069], ["Ti", 0.495, 0.6411, 0.499], ["H", 0.8976, 0.8021, 0.2438], ["H", 0.583, 0.4028, 0.2398], ["H", 0.304, 0.2135, 0.233], ["H", 0.0176, 0.3037, 0.2181], ["H", 0.3334, 0.4015, 0.9195], ["H", 0.4998, 0.7345, 0.8872], ["H", 0.3147, 0.8721, 0.9022], ["H", 0.9905, 0.4157, 0.9079]]}, "structure_after_r2scan": {"lattice_angstrom": [[11.424, 0.0, 0.0], [-5.712, 9.894, 0.0], [0.0, 0.0, 24.572]], "sites_fractional": [["W", 0.1725, 0.6478, 0.0631], ["Se", 0.8409, 0.3156, 0.995], ["Se", 0.8387, 0.3155, 0.1306], ["W", 0.34, 0.9821, 0.0629], ["Se", 0.0071, 0.6504, 0.9946], ["Se", 0.0065, 0.6494, 0.1308], ["W", 0.1727, 0.1474, 0.0645], ["Se", 0.8403, 0.8166, 0.995], ["Se", 0.8409, 0.8166, 0.1313], ["W", 0.3403, 0.4827, 0.0644], ["Se", 0.0086, 0.1498, 0.9954], ["Se", 0.0064, 0.1494, 0.1319], ["W", 0.5078, 0.8157, 0.0632], ["Se", 0.1747, 0.4818, 0.9956], ["Se", 0.1732, 0.4832, 0.132], ["W", 0.5091, 0.3152, 0.0639], ["Se", 0.1734, 0.9829, 0.9952], ["Se", 0.1737, 0.9806, 0.1318], ["W", 0.6744, 0.6499, 0.0634], ["Se", 0.3405, 0.3135, 0.9977], ["Se", 0.3416, 0.3153, 0.1321], ["W", 0.8406, 0.9833, 0.0632], ["Se", 0.5069, 0.6478, 0.9956], ["Se", 0.5079, 0.6499, 0.1318], ["W", 0.6728, 0.1479, 0.0626], ["Se", 0.3402, 0.8143, 0.9955], ["Se", 0.3397, 0.8151, 0.131], ["W", 0.8407, 0.4834, 0.0627], ["Se", 0.5069, 0.1489, 0.9945], ["Se", 0.5067, 0.1471, 0.1312], ["W", 0.0069, 0.8161, 0.0631], ["Se", 0.6735, 0.4832, 0.9956], ["Se", 0.6753, 0.4836, 0.1313], ["W", 0.0079, 0.3163, 0.0636], ["Se", 0.6742, 0.9818, 0.9946], ["Se", 0.6734, 0.9827, 0.1311], ["Nd", 0.7678, 0.3174, 0.2888], ["O", 0.0449, 0.7404, 0.8293], ["Ti", 0.2775, 0.4288, 0.6029], ["Nd", 0.1378, 0.1995, 0.8346], ["Nd", 0.7377, 0.3189, 0.7304], ["O", 0.0151, 0.0778, 0.7563], ["O", 0.8418, 0.5304, 0.7685], ["O", 0.5213, 0.1852, 0.4567], ["O", 0.1185, 0.8009, 0.343], ["O", 0.68, 0.2036, 0.6458], ["O", 0.6448, 0.3386, 0.365], ["O", 0.2333, 0.3869, 0.7675], ["Ti", 0.7461, 0.7943, 0.6952], ["O", 0.5378, 0.1194, 0.3028], ["O", 0.0392, 0.1652, 0.4631], ["O", 0.0343, 0.0625, 0.5562], ["O", 0.8984, 0.0697, 0.8585], ["Ti", 0.4617, 0.2328, 0.313], ["Ti", 0.0091, 0.7991, 0.5936], ["O", 0.304, 0.5482, 0.6566], ["O", 0.7841, 0.5489, 0.294], ["Nd", 0.3616, 0.8907, 0.3299], ["O", 0.3365, 0.4202, 0.8787], ["O", 0.546, 0.5448, 0.7944], ["O", 0.0141, 0.3137, 0.8227], ["O", 0.878, 0.9154, 0.3631], ["Ti", 0.5003, 0.8818, 0.441], ["O", 0.1275, 0.5883, 0.4331], ["O", 0.3324, 0.0862, 0.3553], ["Ti", 0.3435, 0.0923, 0.4355], ["Nd", 0.9891, 0.4749, 0.5998], ["Nd", 0.4945, 0.8644, 0.7747], ["Nd", 0.6398, 0.5188, 0.5891], ["O", 0.3812, 0.064, 0.6621], ["O", 0.5738, 0.3132, 0.2452], ["Ti", 0.5493, 0.5249, 0.8623], ["O", 0.0739, 0.4001, 0.5097], ["O", 0.3328, 0.5532, 0.5486], ["O", 0.4949, 0.4182, 0.3245], ["O", 0.4065, 0.7661, 0.4979], ["O", 0.3591, 0.2703, 0.4273], ["O", 0.3249, 0.1338, 0.81], ["O", 0.237, 0.1647, 0.7002], ["O", 0.3975, 0.3803, 0.6275], ["Nd", 0.4294, 0.4606, 0.7168], ["O", 0.2707, 0.0977, 0.5035], ["Ti", 0.7798, 0.791, 0.41], ["O", 0.572, 0.7215, 0.5666], ["O", 0.0887, 0.3095, 0.6139], ["Ti", 0.682, 0.2188, 0.415], ["O", 0.4497, 0.7049, 0.8549], ["Ti", 0.399, 0.3185, 0.4982], ["O", 0.5089, 0.085, 0.7568], ["O", 0.6754, 0.8271, 0.7565], ["O", 0.7253, 0.6654, 0.8767], ["Nd", 0.836, 0.8656, 0.8232], ["O", 0.4927, 0.2812, 0.5536], ["O", 0.7906, 0.9251, 0.6475], ["O", 0.9684, 0.8232, 0.2674], ["O", 0.0313, 0.5105, 0.8872], ["O", 0.8927, 0.8755, 0.4736], ["Nd", 0.0535, 0.7415, 0.4423], ["Nd", 0.6591, 0.2118, 0.5433], ["O", 0.08, 0.9482, 0.6398], ["O", 0.8535, 0.1566, 0.5486], ["O", 0.1677, 0.6547, 0.5471], ["O", 0.7853, 0.435, 0.5756], ["Nd", 0.7817, 0.9126, 0.5552], ["Nd", 0.3913, 0.753, 0.5991], ["O", 0.9693, 0.4382, 0.6942], ["Ti", 0.9805, 0.6668, 0.2988], ["O", 0.641, 0.0504, 0.4515], ["Ti", 0.0306, 0.2248, 0.5389], ["O", 0.8338, 0.7382, 0.5823], ["Ti", 0.0667, 0.0225, 0.4844], ["O", 0.6295, 0.6542, 0.3666], ["O", 0.286, 0.1647, 0.2709], ["O", 0.1333, 0.9728, 0.422], ["O", 0.082, 0.8503, 0.5263], ["O", 0.1769, 0.9244, 0.7492], ["O", 0.2518, 0.6962, 0.7705], ["O", 0.4917, 0.8757, 0.6801], ["O", 0.1537, 0.4055, 0.3404], ["O", 0.2554, 0.3029, 0.5379], ["O", 0.2852, 0.6536, 0.2992], ["Nd", 0.0985, 0.9994, 0.3315], ["Ti", 0.5281, 0.0407, 0.6534], ["Nd", 0.2772, 0.1408, 0.6021], ["O", 0.805, 0.3267, 0.4609], ["Ti", 0.6754, 0.521, 0.353], ["Nd", 0.8389, 0.5274, 0.8567], ["Ti", 0.3799, 0.1412, 0.7347], ["O", 0.8166, 0.1665, 0.7502], ["O", 0.7578, 0.2934, 0.8336], ["O", 0.835, 0.6546, 0.402], ["Nd", 0.2182, 0.5366, 0.8299], ["O", 0.3302, 0.9345, 0.8699], ["Ti", 0.0745, 0.9863, 0.7137], ["O", 0.4826, 0.811, 0.3733], ["Nd", 0.5276, 0.1588, 0.85], ["Nd", 0.0486, 0.6684, 0.7319], ["O", 0.978, 0.5083, 0.3379], ["Ti", 0.1727, 0.914, 0.8284], ["Nd", 0.037, 0.283, 0.7152], ["O", 0.0629, 0.6318, 0.2485], ["O", 0.5101, 0.9923, 0.5819], ["O", 0.3506, 0.5491, 0.4463], ["O", 0.0382, 0.6837, 0.6355], ["Ti", 0.2176, 0.5814, 0.4936], ["O", 0.5859, 0.388, 0.8719], ["Ti", 0.8222, 0.1658, 0.8235], ["O", 0.3585, 0.9233, 0.4245], ["O", 0.9071, 0.8171, 0.7291], ["O", 0.8034, 0.221, 0.3635], ["O", 0.6429, 0.0209, 0.8393], ["Nd", 0.3939, 0.5653, 0.3571], ["O", 0.6339, 0.6209, 0.6723], ["O", 0.9858, 0.3574, 0.2482], ["O", 0.5155, 0.3111, 0.7269], ["Ti", 0.1139, 0.5104, 0.2957], ["O", 0.5397, 0.5063, 0.5012], ["O", 0.073, 0.9746, 0.8582], ["O", 0.6334, 0.7916, 0.4582], ["Nd", 0.0028, 0.3441, 0.4155], ["Ti", 0.4995, 0.6459, 0.498], ["H", 0.8784, 0.8073, 0.2611], ["H", 0.5875, 0.403, 0.2401], ["H", 0.2957, 0.2055, 0.2356], ["H", 0.0037, 0.2859, 0.2394], ["H", 0.3237, 0.4196, 0.9177], ["H", 0.4896, 0.7658, 0.8854], ["H", 0.3297, 0.8567, 0.8866], ["H", 0.9922, 0.4129, 0.8856]]}, "definitions": "The barrier for holes is the channel's valence edge less the insulator's, and that for electrons is the insulator's conduction edge less the channel's. By our own rule, the glass's valence edge passes over one filled level for every 20 anions, which in oxides usually puts it 0.2 to 0.7 eV under the highest, and with nitrogen can put it further. Its conduction edge passes over up to as many empty levels that are spread over fewer than ten atoms.", "run_times": ["r²SCAN and HSE06 on the channel in our DFT code, 2 runs (3 to 12 atoms): 24 to 45 s each on 16 vCPUs (AMD EPYC, Intel Xeon).", "melt, quench and vibrations of the glass with PET-MAD, 6 runs (99 atoms): 1,005 to 1,833 s each on 4 vCPUs (AMD EPYC, Intel Xeon).", "r²SCAN relaxation of the glass in our DFT code, 6 runs (99 atoms): 163 to 929 s each on 16 vCPUs (AMD EPYC, Intel Xeon).", "levels of the glass in our DFT code, once with HSE06 and twice with dielectric-dependent PBE0, 6 runs (99 atoms): 254 to 757 s each on 16 vCPUs (AMD EPYC, Intel Xeon).", "melt and quench of the film with PET-MAD, 16 runs (133 atoms): 672 to 4,160 s each on 4 vCPUs (AMD EPYC, Intel Xeon).", "relaxation of the sheet on the film with PET-MAD and D3, 16 runs (169 atoms): 341 to 634 s each on 4 vCPUs (AMD EPYC, Intel Xeon).", "r²SCAN+rVV10 relaxation of the stack in our DFT code, 16 runs (169 atoms): 128 to 305 s each on 16 vCPUs (AMD EPYC, Intel Xeon)."]}